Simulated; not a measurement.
{"formula": "Ag2MgSnS4", "space_group": "I-4", "property": "surface energy and band edges", "of": {"face": "(0 0 1)", "terminations": ["half a plane of AgMg, with 2 S at 1.41 Å beneath it as cut", "half a plane of AgMg, with 2 S at 1.41 Å beneath it as cut"]}, "method": {"name": "r²SCAN on a slab", "program": "dft"}, "notes": ["The cut leaves half of one plane on each side, and a face that ends in a whole plane can have very different values.", "The cut breaks 5.9 Ag–S (2.55 Å) and 5.9 Mg–S (2.45 Å) bonds per nm², for the two new faces together.", "The slab's two sides end in the same planes, but their atoms may lie differently, so its energy and stress are their means, and any pair of numbers has one for each.", "The slab is bare and stoichiometric. A learned potential (PET-OMat) chose its cut and starting positions, from which r²SCAN relaxed it, with its middle held.", "The values leave out spin–orbit coupling.", "The remaining notes are on the crystal's structure and ground state.", "r²SCAN puts Cu's and Ag's filled d levels too high, so such a compound's gap is typically 0.6 to 1.1 eV too narrow, and can close."], "caution": "Some of these results are doubtful; see the notes after them.", "values": {"mean_surface_energy_J_per_m2": null, "ionisation_energy_eV": null, "electron_affinity_eV": null}, "structure": {"cell": {"a": 5.84, "c": 11.214}, "sites": [["Ag", "2a", 0, 0, 0], ["Ag", "2c", 0, 0.5, 0.25], ["Mg", "2b", 0, 0, 0.5], ["Sn", "2d", 0, 0.5, 0.75], ["S", "8g", 0.2306, 0.254, 0.6254]], "relaxed_in": "r²SCAN", "starting_structure": "a calculated one from the Alexandria database", "slab": {"atoms": 48, "thickness_A": 16.8, "surface_cell": {"a": 5.84, "b": 11.68, "gamma": 90.0}}}, "ground_state": {"method": "r²SCAN", "program": "dft", "energy_above_hull_meV_per_atom": 5, "magnetic_order": "none"}, "notes_on_the_results": {"notes": ["More than 3.5 Å below the face, neighbouring atoms move 0.6 Å against each other as the slab relaxes, so it may no longer be a piece of this crystal. So its figures are unreliable, and none is given as a value."], "on_the_method": {"known_error": "None applies, since it gives no value."}}, "run_times": {"this_property": ["The learned potential PET-OMat, first guess at the structure, which DFT may not use (8 atoms): 7 s on 4 vCPUs (AMD EPYC).", "The learned potential PET-OMat, screening and relaxations of candidate slabs, 4 runs (at most 128 atoms): from 73 s (1 face) to 4.6 min (14 faces) on 16 vCPUs (AMD EPYC), summing to 8.8 min.", "r²SCAN single point, 23 runs: from 14 s (32 atoms, 6 k-points, cell with vacuum) to 2.8 min (64 atoms, 40 k-points, cell with vacuum) on 16 vCPUs (AMD EPYC), summing to 22 min.", "r²SCAN single point, 7 runs: from 7 s (8 atoms, 54 k-points) to 26 s (8 atoms, 220 k-points) on 4 vCPUs (AMD EPYC), summing to 88 s.", "r²SCAN relaxation in a fixed cell, 5 runs (cell with vacuum): from 35 s (48 atoms, 4 k-points, 6 steps) to 93 s (80 atoms, 4 k-points, 9 steps) on 16 vCPUs (AMD EPYC), summing to 4.3 min.", "r²SCAN single point with band energies, 2 runs (cell with vacuum): 94 s (48 atoms, 20 k-points, bands at 20 k-points) and 2.4 min (80 atoms, 6 k-points, bands at 14 k-points) on 16 vCPUs (AMD EPYC).", "r²SCAN single point with band energies, 2 runs (8 atoms, bands at 1 k-point): 6 s (75 k-points) and 6 s (4×4×4 k-mesh) on 4 vCPUs (AMD EPYC).", "HSE06 single point (8 atoms, 75 k-points): 13 s on 16 vCPUs (AMD EPYC).", "HSE06 single point, 2 runs (cell with vacuum): 9.3 min (32 atoms, 6 k-points) and 45 min (48 atoms, 4 k-points) on 16 vCPUs.", "Together these used 25 vCPU-hours.", "These runs were for 7 cuts of its faces together."]}}